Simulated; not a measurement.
{"formula": "Pb4AlSb3O13", "space_group": "R3m", "property": "spin–orbit splittings at the band edges", "method": {"name": "r²SCAN with spin–orbit coupling", "program": "dft", "known_error": "In our tests on 11 semiconductors with no atom heavier than tellurium, r²SCAN's split-off energies were typically 5% under the measured ones (in Carrier and Wei, arXiv:cond-mat/0403409), while its gaps are usually too narrow, and its spin splittings have had only one test against measurement (Sakano et al., arXiv:1205.3005)."}, "notes": ["The bands, and so the gap, were made self-consistent with spin–orbit coupling, with no atom moved.", "Coordinates of k are in the reciprocal axes of the conventional cell.", "The remaining notes are on the crystal's structure and ground state.", "The gap in r²SCAN is typically 20 to 30% too narrow, by our tests.", "With spin–orbit coupling a gap in r²SCAN is usually too narrow, so it needn't be nearer the real one than the gap without."], "structure": {"cell": {"a": 7.414, "c": 17.836}, "sites": [["Pb", "3a", 0, 0, 0], ["Pb", "9b", 0.1634, 0.8366, 0.8366], ["Al", "3a", 0, 0, 0.5015], ["Sb", "9b", 0.1662, 0.8338, 0.3359], ["O", "3a", 0, 0, 0.1271], ["O", "9b", 0.1265, 0.8735, 0.4416], ["O", "9b", 0.1323, 0.8677, 0.694], ["O", "9b", 0.203, 0.797, 0.9786], ["O", "9b", 0.2048, 0.7952, 0.2293]], "relaxed_in": "r²SCAN", "starting_structure": "a calculated one from the Materials Project"}, "values": {"r²SCAN_gap_without_the_coupling_eV": 1.59, "r²SCAN_gap_with_the_coupling_eV": 1.47, "valence_top_at": "near k = (0, 0.56, 0.61)", "conduction_bottom_at": "Γ", "valence_spin_splitting_meV": 2, "conduction_spin_splitting_meV": 0, "conduction_spin_splitting_coefficient_α_eV_Å": "under 0.05"}, "ground_state": {"method": "r²SCAN", "program": "dft", "energy_above_hull_meV_per_atom": 0, "magnetic_order": "none"}, "notes_on_the_results": {"notes": ["Without the coupling, the valence edge at the zone-boundary point k = (0, 0.5, 1) has three levels within 292 meV. With it, the second pair of levels there lies 269 meV lower than the first, and the third 291 meV lower. The closest fit to one threefold level has a split-off energy of under 1 meV. That doesn't count as a value, since unrelated levels can fit so small an energy by chance.", "Without the coupling, the conduction edge isn't a threefold level that lies clear of the other bands, so it gets no split-off energy.", "Spins at the valence edge: the band's two branches lie 1.7 meV apart. The edge lies 0.147 Å⁻¹ from the zone-boundary point k = (0, 0.5, 1), where time reversal makes them meet, and under 1 meV higher than the band there. Near that point they part by 2αk, with α of 0.10 eV Å along [1 0 0] and next to nothing across it. But the edge lies in a direction in which they part far less, so it has been moved by something else, and no linear coefficient describes it.", "Spins at the conduction edge: the band's two branches lie within 1 meV of each other. Near Γ they have no splitting that is linear in k, or one with a coefficient under 0.05 eV Å. The fit gives about 0.045, which is too small to be resolved here."]}, "run_times": {"this_property": ["r²SCAN+SOC single point with band energies (21 atoms, 50 k-points, with a search for the band edges over many further k-points): 68 s on 16 vCPUs (AMD EPYC)."]}}